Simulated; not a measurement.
{"material": "amorphous SiO₂/largely crystalline HfO₂ with an oxide layer of 75% Sn and 25% Sr", "family": "dipole layers between amorphous silica and largely crystalline hafnia", "design": {"dopant": "Sr", "codopant": "Sn", "share": 75}, "added_cations_1e14_per_cm2": {"Sn": 5.44, "Sr": 1.81}, "method": "Learned potentials made this structure. NEP89 quenched the two films, and PET-MAD relaxed them, and then, with every mass set to 25 u, melted the middle of the stack at 5000 K, held it at 3200 K for 4.5 ps, cooled it to 1400 K in 9 ps and then to 100 K, and relaxed it. r²SCAN at 500 eV (PAW, Γ point, dipole correction) then relaxed it for up to 12 steps, towards 0.12 eV/Å. Atoms tagged 0 stayed where the potentials put them, and those tagged 2 moved as one body. The undoped stacks' and crystalline oxides' values were calculated beforehand in the DFT code, with the same PAW files. A threshold shift is the vacuum step of a blank, which is the same stack with a layer of HfO₂, less this stack's.", "check_against_measurements": "This method missed its check: for six elements, differences between mean shifts were 0.32 V off, where 0.25 was allowed and predicting no change gives 0.44. That supports a large change's direction, and not its size. The other quantities are unchecked. No measured shift was compared for Sn. Measured with Sr alone, in other stacks: the most negative of five caps of unknown dose (Kirsch et al., Applied Physics Letters, 2008), whose shifts were 0.25 to 0.6 V in size (Sivasubramani et al., VLSI Symposium 2007).", "limits": "There is no silicon channel, gate metal or fixed charge, and the layer was put at the interface by hand. The potentials have no explicit long-range electrostatics. PET-MAD's energies favour large dipoles more than r²SCAN's do, so it probably exaggerates differences between layers. The slab's free faces can set its gap. The melt's height is fixed by an assumed volume for each oxide, which the added thickness mostly repeats.", "note": "This is one small glass. Its step scatters from glass to glass by 0.6 to 1.2 V, depending on the layer, so only the mean of many is a prediction. A state's shares are as the DFT code divides it among the atoms, and another division would give other shares.", "zero_of_the_shifts": "The blank only adds HfO₂ to HfO₂, which should shift nothing, yet its vacuum step lies 0.26 ± 0.05 V from that of the stack with no layer, for an unknown cause. So the zero of these shifts is unsure by about that much, and those from the blank were mostly more negative than the measured ones.", "threshold_shift_of_all_cells_V": {"mean": -0.288, "standard_error": 0.073, "cells": 123, "mean_from_the_stack_with_no_layer": -0.022}, "r2SCAN": {"vacuum_step_hafnia_less_silica_eV": -1.653, "slab_gap_eV": 3.299, "highest_filled_state_shares": {"Si": 0.0, "O": 0.96, "Hf": 0.02, "Sn": 0.01, "Sr": 0.01}, "lowest_empty_state_shares": {"Si": 0.02, "O": 0.59, "Hf": 0.07, "Sn": 0.31, "Sr": 0.01}, "threshold_shift_V": 0.405, "largest_force_left_eV_per_angstrom": 0.071, "dopants": {"Sn": {"effective_coordination_number": 5.02, "oxygen_bond_angstrom": 2.033, "share_of_its_oxygens_on_Si": 0.19, "share_of_its_oxygens_on_Hf": 0.67}, "Sr": {"effective_coordination_number": 5.11, "oxygen_bond_angstrom": 2.545, "share_of_its_oxygens_on_Si": 0.11, "share_of_its_oxygens_on_Hf": 0.67}}, "Si_O_Si_bridges": 45, "oxygens_on_one_Si": 6, "O_O_bonds": 0}, "structure_from_the_learned_potentials": {"cell_angstrom": [10.5, 10.5, 29.0], "elements": "Si O O O O O O Si O Si O O Si O Si Si O O O O O O O Si O Si Si Si O Si O O Si O Si O O O Si Si O O O O O O Si Si O O O O O O Si Si O O O O O Si Si O O O O Si O Si O Si Hf O O Hf O O Hf Hf Hf O O Hf O O Hf O O O O O O Hf Hf O O Hf O O O O O O O O Hf O O Hf O O Hf Hf O O Hf O O O O O O Hf O Hf O O O Hf O O O Hf Hf Hf Hf O O O O O Hf Hf O O O O Sn O O Sn Sr O Sn Sr O O O O Sn O O Sn O Sn", "tags": "1110101010101110100110010101011000111110100101100001110011010011010000012111122211122211212122121112111211122212212212112221211112122121212122221111111111111111111111", "positions_angstrom": [[9.048, 5.052, 11.413], [2.14, 4.955, 13.354], [9.454, 6.62, 11.35], [4.388, 4.452, 5.989], [1.681, 5.41, 9.873], [7.135, 4.186, 5.922], [10.334, 9.172, 11.943], [8.097, 5.47, 6.297], [1.469, 9.61, 17.956], [2.338, 1.19, 5.733], [6.251, 1.385, 9.753], [5.652, 2.505, 7.366], [5.34, 7.419, 9.569], [8.094, 4.514, 10.205], [6.741, 4.082, 13.03], [0.326, 8.301, 8.358], [7.902, 8.703, 11.411], [5.387, 7.601, 7.967], [7.51, 8.94, 6.9], [6.399, 0.172, 12.118], [2.01, 7.131, 11.76], [2.685, 3.723, 7.701], [7.8, 0.941, 7.491], [1.219, 3.982, 10.478], [9.202, 10.196, 5.345], [5.857, 1.525, 11.348], [0.176, 9.542, 5.676], [2.23, 6.572, 13.267], [9.549, 5.746, 5.596], [2.866, 1.722, 11.1], [2.35, 3.242, 11.396], [5.148, 8.707, 5.705], [6.307, 1.23, 8.138], [0.181, 9.492, 7.29], [2.315, 6.882, 10.194], [5.537, 6.988, 15.539], [9.611, 8.399, 9.426], [3.915, 6.748, 9.918], [7.32, 5.297, 9.03], [5.132, 10.328, 5.961], [6.336, 3.009, 11.842], [1.743, 5.409, 5.761], [5.978, 4.854, 8.203], [8.241, 4.672, 12.767], [0.517, 6.892, 7.568], [3.279, 1.692, 9.506], [5.31, 6.857, 13.924], [0.481, 6.482, 5.994], [0.49, 7.967, 5.208], [2.345, 2.781, 5.276], [3.814, 0.568, 5.416], [5.444, 8.708, 10.571], [1.679, 8.118, 9.322], [10.397, 4.167, 11.382], [2.765, 4.144, 6.131], [6.256, 7.944, 6.636], [9.26, 1.47, 13.196], [1.733, 0.634, 11.425], [8.501, 5.274, 7.873], [4.294, 1.464, 11.799], [6.557, 0.323, 5.298], [7.849, 10.387, 6.229], [6.414, 9.055, 11.834], [1.136, 7.258, 14.243], [1.267, 0.123, 5.104], [0.964, 2.88, 9.29], [5.297, 0.058, 7.587], [2.272, 2.344, 8.446], [1.971, 1.234, 7.317], [5.749, 4.013, 6.812], [7.004, 6.656, 6.017], [9.394, 8.239, 11.05], [10.027, 2.176, 23.461], [3.05, 3.532, 15.91], [6.884, 3.985, 20.03], [1.391, 5.878, 19.683], [8.88, 5.152, 18.246], [3.629, 3.925, 23.888], [2.187, 7.424, 22.366], [4.778, 5.673, 23.454], [5.299, 5.454, 19.93], [5.286, 4.013, 17.242], [9.941, 0.22, 19.833], [10.025, 5.675, 23.47], [6.027, 5.674, 21.869], [6.069, 0.423, 23.835], [0.68, 2.026, 19.799], [1.581, 3.926, 20.266], [8.877, 7.427, 23.896], [3.747, 7.024, 13.632], [8.881, 0.432, 23.896], [2.014, 0.434, 20.134], [8.878, 3.924, 23.891], [4.776, 9.171, 23.46], [4.519, 7.071, 17.315], [0.777, 9.169, 21.884], [9.671, 0.149, 17.032], [10.215, 3.808, 17.275], [9.487, 2.506, 18.796], [0.82, 3.927, 23.834], [7.45, 7.497, 20.277], [2.975, 0.406, 16.352], [4.144, 1.766, 18.192], [3.305, 9.172, 22.072], [0.262, 9.92, 14.655], [4.817, 7.402, 19.75], [7.143, 4.018, 17.935], [8.556, 2.177, 22.072], [0.821, 0.426, 23.834], [7.442, 7.426, 22.362], [7.198, 0.399, 20.25], [3.629, 7.424, 23.887], [10.028, 9.175, 23.471], [8.484, 7.119, 18.509], [8.555, 9.178, 22.085], [3.301, 5.674, 22.071], [0.965, 0.487, 16.117], [0.784, 2.174, 21.879], [6.42, 6.074, 18.224], [4.774, 9.012, 17.788], [0.775, 5.678, 21.882], [3.308, 2.173, 22.078], [6.07, 3.93, 23.834], [5.562, 1.916, 19.802], [3.63, 0.422, 23.89], [6.036, 9.002, 19.706], [8.36, 3.482, 16.406], [2.122, 7.643, 20.263], [3.418, 5.574, 18.685], [7.443, 0.427, 22.368], [0.91, 5.428, 17.846], [8.554, 5.677, 22.081], [6.069, 7.42, 23.83], [8.412, 0.586, 18.482], [7.44, 3.927, 22.362], [3.347, 10.392, 18.252], [4.776, 2.174, 23.467], [6.849, 1.954, 18.226], [6.03, 2.18, 21.884], [9.601, 7.459, 16.728], [0.819, 7.426, 23.844], [6.03, 9.17, 21.877], [2.191, 3.923, 22.362], [2.192, 0.423, 22.363], [4.704, 0.068, 19.895], [1.706, 1.616, 14.032], [10.496, 2.323, 15.756], [0.313, 4.82, 15.511], [0.862, 6.709, 16.123], [6.714, 6.572, 9.853], [10.227, 7.373, 19.512], [0.722, 9.158, 19.78], [5.042, 1.838, 15.696], [7.3, 0.698, 15.638], [0.409, 0.361, 12.869], [8.44, 9.134, 15.358], [6.779, 3.141, 14.34], [6.09, 8.148, 13.186], [7.61, 9.093, 18.229], [1.474, 2.645, 18.016], [8.459, 2.091, 14.906], [5.81, 5.411, 13.286], [4.345, 3.615, 19.916], [3.37, 3.63, 17.919], [2.717, 7.199, 16.647], [1.585, 3.522, 14.574]]}, "structure_after_r2SCAN": {"cell_angstrom": [10.5, 10.5, 29.0], "elements": "Si O O O O O O Si O Si O O Si O Si Si O O O O O O O Si O Si Si Si O Si O O Si O Si O O O Si Si O O O O O O Si Si O O O O O O Si Si O O O O O Si Si O O O O Si O Si O Si Hf O O Hf O O Hf Hf Hf O O Hf O O Hf O O O O O O Hf Hf O O Hf O O O O O O O O Hf O O Hf O O Hf Hf O O Hf O O O O O O Hf O Hf O O O Hf O O O Hf Hf Hf Hf O O O O O Hf Hf O O O O Sn O O Sn Sr O Sn Sr O O O O Sn O O Sn O Sn", "tags": "1110101010101110100110010101011000111110100101100001110011010011010000012111122211122211212122121112111211122212212212112221211112122121212122221111111111111111111111", "positions_angstrom": [[9.099, 5.062, 11.397], [2.46, 4.926, 13.274], [9.479, 6.632, 11.351], [4.388, 4.452, 5.989], [1.71, 5.385, 9.845], [7.135, 4.186, 5.922], [10.412, 9.126, 11.916], [8.097, 5.47, 6.297], [1.8, 9.44, 17.79], [2.338, 1.19, 5.733], [6.298, 1.35, 9.748], [5.652, 2.505, 7.366], [5.356, 7.412, 9.563], [8.129, 4.525, 10.203], [6.862, 4.018, 13.001], [0.326, 8.301, 8.358], [7.965, 8.769, 11.335], [5.387, 7.601, 7.967], [7.51, 8.94, 6.9], [6.421, 0.148, 12.127], [2.097, 7.112, 11.719], [2.685, 3.723, 7.701], [7.8, 0.941, 7.491], [1.248, 3.967, 10.467], [9.202, 10.196, 5.345], [5.932, 1.505, 11.334], [0.176, 9.542, 5.676], [2.425, 6.542, 13.191], [9.549, 5.746, 5.596], [2.958, 1.713, 11.046], [2.356, 3.193, 11.389], [5.148, 8.707, 5.705], [6.307, 1.23, 8.138], [0.181, 9.492, 7.29], [2.343, 6.861, 10.151], [5.764, 6.859, 15.429], [9.61, 8.388, 9.402], [3.936, 6.725, 9.874], [7.328, 5.289, 9.03], [5.132, 10.328, 5.961], [6.464, 2.974, 11.797], [1.743, 5.409, 5.761], [5.978, 4.854, 8.203], [8.336, 4.673, 12.77], [0.517, 6.892, 7.568], [3.362, 1.757, 9.46], [5.466, 6.789, 13.834], [0.481, 6.482, 5.994], [0.49, 7.967, 5.208], [2.345, 2.781, 5.276], [3.814, 0.568, 5.416], [5.468, 8.699, 10.566], [1.681, 8.105, 9.314], [10.449, 4.184, 11.386], [2.765, 4.144, 6.131], [6.256, 7.944, 6.636], [9.516, 1.442, 13.034], [1.881, 0.544, 11.27], [8.501, 5.274, 7.873], [4.371, 1.512, 11.777], [6.557, 0.323, 5.298], [7.849, 10.387, 6.229], [6.478, 9.039, 11.798], [1.315, 7.177, 14.177], [1.267, 0.123, 5.104], [0.969, 2.854, 9.296], [5.297, 0.058, 7.587], [2.272, 2.344, 8.446], [1.971, 1.234, 7.317], [5.749, 4.013, 6.812], [7.004, 6.656, 6.017], [9.438, 8.239, 11.02], [10.39, 2.019, 23.277], [3.355, 3.393, 15.766], [7.236, 3.828, 19.862], [1.753, 5.713, 19.509], [9.214, 4.984, 18.098], [3.992, 3.768, 23.703], [2.55, 7.266, 22.182], [5.141, 5.516, 23.27], [5.65, 5.28, 19.765], [5.595, 3.871, 17.137], [10.278, 0.046, 19.652], [10.388, 5.518, 23.285], [6.39, 5.517, 21.685], [6.432, 0.266, 23.651], [1.005, 1.854, 19.625], [1.923, 3.757, 20.072], [9.241, 7.269, 23.712], [3.92, 7.063, 13.537], [9.244, 0.275, 23.712], [2.357, 0.276, 19.954], [9.242, 3.767, 23.707], [5.139, 9.014, 23.275], [4.802, 6.915, 17.209], [1.14, 9.012, 21.7], [10.02, -0.0, 16.871], [10.542, 3.642, 17.119], [9.817, 2.343, 18.632], [1.183, 3.77, 23.65], [7.789, 7.344, 20.106], [3.31, 0.245, 16.199], [4.471, 1.608, 18.042], [3.668, 9.015, 21.888], [0.602, 9.841, 14.506], [5.162, 7.232, 19.579], [7.478, 3.87, 17.763], [8.92, 2.019, 21.888], [1.184, 0.268, 23.65], [7.806, 7.268, 22.178], [7.542, 0.25, 20.069], [3.992, 7.266, 23.702], [10.391, 9.018, 23.287], [8.799, 6.947, 18.341], [8.919, 9.02, 21.901], [3.664, 5.517, 21.886], [1.301, 0.394, 15.979], [1.147, 2.017, 21.694], [6.77, 5.926, 18.049], [5.102, 8.858, 17.639], [1.138, 5.521, 21.698], [3.671, 2.015, 21.893], [6.433, 3.773, 23.65], [5.905, 1.757, 19.632], [3.993, 0.264, 23.706], [6.376, 8.849, 19.522], [8.679, 3.39, 16.217], [2.464, 7.492, 20.077], [3.742, 5.405, 18.542], [7.806, 0.269, 22.184], [1.236, 5.249, 17.693], [8.918, 5.52, 21.897], [6.432, 7.263, 23.646], [8.742, 0.424, 18.297], [7.803, 3.77, 22.178], [3.673, 10.229, 18.101], [5.139, 2.017, 23.282], [7.186, 1.806, 18.046], [6.393, 2.023, 21.7], [9.887, 7.31, 16.588], [1.182, 7.269, 23.66], [6.393, 9.012, 21.693], [2.554, 3.766, 22.177], [2.556, 0.265, 22.179], [5.045, -0.09, 19.735], [2.009, 1.536, 13.864], [10.787, 2.199, 15.595], [0.623, 4.693, 15.365], [1.151, 6.565, 16.028], [6.727, 6.565, 9.853], [10.563, 7.207, 19.337], [1.05, 8.984, 19.6], [5.321, 1.613, 15.539], [7.642, 0.544, 15.475], [0.632, 0.3, 12.754], [8.829, 8.992, 15.162], [6.978, 3.022, 14.264], [6.257, 8.07, 13.116], [7.943, 8.941, 18.058], [1.802, 2.442, 17.836], [8.716, 1.998, 14.751], [5.886, 5.314, 13.22], [4.685, 3.45, 19.788], [3.693, 3.462, 17.767], [2.999, 7.068, 16.547], [1.901, 3.431, 14.415]]}, "run_times": ["melt and quench of 2 cells with the learned potential PET-MAD, 64 runs (166 atoms): 2,169 to 5,450 s each on 4 vCPUs (AMD EPYC, Intel Xeon).", "r²SCAN relaxation, 127 runs (166 atoms): 110 to 1,096 s each on 16 vCPUs (AMD EPYC, Intel Xeon).", "HSE06 single point, 4 runs (166 atoms): 696 to 1,161 s each on 16 vCPUs (Intel Xeon)."]}